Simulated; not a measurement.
{"formula": "Ni4ZnIn", "space_group": "C2/m", "property": "optical response and colour of a metal", "method": {"name": "r²SCAN", "program": "dft", "known_error": "In our tests on 21 metals, its reflectance near 633 nm missed the measured one by 4 percentage points in the median, but by 19 to 28 in copper, TiN and AuAl₂, and in an earlier test by 38 in VN."}, "notes": ["The spectrum is that of independent particles, without local fields or spin–orbit coupling. The free electrons' damping isn't calculated, but taken as 0.1 eV. The transitions between bands are smeared by 0.1 eV, and their lifetimes, which would smooth peaks and dips, are left out.", "A reflectance is a flat surface's at normal incidence, and the colour is that of its mirror reflection in daylight. They and ε are means over polarisations. The film is free-standing and has that mean ε, and the sunlight is AM1.5G. The sphere is far smaller than the wavelength, and a value for a range is a mean over photon energy.", "The lowest plasmon is taken as the first energy at which ε₁ rises through zero with an ε₂ under 2, or under 5 if that zero is sharp. The strongest peak of energy loss can lie far higher. Over 8 eV ε₁ often grazes zero, so the plasmon can be many eV wide, and another zero could have counted. Its energy hasn't been tested against measurement."], "values": {"unscreened_plasma_energy_of_free_electrons_eV": 5.01, "least_unscreened_plasma_energy_over_polarisations_eV": 4.81, "polarisation_of_plasmon_and_onset": "none, as they are those of the mean ε", "lowest_plasmon_eV": 13.63, "interband_onset_eV": null, "reflectance_percent": {"450 nm": 45, "550 nm": 49, "633 nm": 57, "650 nm": 58}, "permittivity_at_633_nm": {"ε1": -5.4, "ε2": 13}, "interband_ε2": {"0.5 eV": 55, "0.75 eV": 42, "1 eV": 30, "1.25 eV": 23, "1.5 eV": 18, "2 eV": 12, "3 eV": 8.3, "5 eV": 9.8}, "plasmonic_quality_−ε1/ε2_at_633_nm": 0.43, "colour_CIELAB": {"L*": 76, "a*": 2, "b*": 6, "C*": 7}, "sunlight_absorbed_by_an_opaque_piece_percent": 39, "daylight_through_a_10_nm_film_percent": 35, "width_of_hyperbolic_range_eV": 0.0, "absorption_of_a_small_sphere_in_water_um2_per_um3": {"400 to 700 nm": 23, "700 to 1350 nm": 5.8}, "mean_interband_ε2_from_800_to_2500_nm": 32}, "structure": {"cell": {"a": 8.293, "b": 3.489, "c": 5.4, "beta": 108.74}, "sites": [["Ni", "4i", 0.3273, 0, 0.1503], ["Ni", "4i", 0.3324, 0, 0.6825], ["Zn", "2a", 0, 0, 0], ["In", "2c", 0, 0, 0.5]], "relaxed_in": "r²SCAN", "starting_structure": "a calculated one from the Alexandria database"}, "ground_state": {"method": "r²SCAN", "program": "dft", "energy_above_hull_meV_per_atom": 112, "magnetic_order": "none"}, "notes_on_the_results": {"notes": ["The free electrons' plasma energy is 5.01 eV (5.3 at 6° from a, 4.9 along b and 4.8 nearly perpendicular to the ab plane). The mean ε₁ first rises through zero at 2.98 eV, but with an ε₂ of 8.4 that is too damped to count as a plasmon. The lowest zero that is sharp, or has little loss, is the plasmon at 13.63 eV.", "Up to 8 eV, the mean ε₂ of the transitions between bands has a local peak of 12 at 4.8 eV. It is already over 1 at 0.3 eV, the lowest energy that is looked at, so no onset is given. A clear window, in which it stays under 1 just above the plasmon, is looked for only where the plasmon lies under 5 eV.", "At 633 nm, by axis, ε is −8.9 + 12i along b, −4.4 + 14i perpendicular to the bc plane and −2.9 + 12i along c. Depending on the polarisation, the reflectance runs from 51 to 64%, a contrast of 13 points.", "The absorption of a small sphere of it in water has no strong, clear peak between 0.5 and 5 eV, but rises to 55 μm² per μm³ by 5 eV. The sphere's plasmon needs ε₁ near −3.5 and a small ε₂.", "From 2.51 eV to 3.28 eV, ε₁ is negative for one polarisation and positive for another, and that is the widest of several such stretches. But to count as hyperbolic it has to be larger in size than ε₂ in both, and no such range is 0.05 eV wide. Within that stretch it comes nearest at 2.90 eV, where ε is −1.9 + 10i perpendicular to the bc plane and 1.5 + 8.2i along c."]}, "run_times": {"this_property": ["r²SCAN single point with independent-particle optics (6 atoms, 972 k-points, 95 bands, k·p interpolation between the k-points): 2.6 min on 4 vCPUs (AMD EPYC)."]}}